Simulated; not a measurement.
{"step": "MoCl4* → MoCl3* + Cl*", "face": "Mo(111)", "about": "Part of a network of reactions for the thermal atomic layer deposition of Mo on itself. The slab was cut from the crystal at rev-vdW-DF2's lattice (a = 3.149 Å), and is 9.7 Å thick, with its lowest 50% of atoms held. In rev-vdW-DF2 its surface energy is 8% above that of the lowest face that was tried, (110). In rev-vdW-DF2's tests of this slab with Cl, CO and an adatom, a finer k-mesh than the energies' moved an energy of adsorption by up to 0.03 eV (1.5%), a wider cell (where the site was the same) by 0.010 eV (0.6%), and more held layers by 0.06 eV (3.7%), where the percentages are of those energies' mean size.", "method": "Plane-wave PAW DFT in our DFT code. rev-vdW-DF2 made the structures and vibrations, from starts that learned potentials proposed, and r²SCAN+rVV10, optB88-vdW and RPBE are single points on those structures. optB88-vdW is close kin to rev-vdW-DF2, so their agreement shows little, and RPBE has no dispersion, so it binds large fragments too weakly. A star marks what is adsorbed. Each fragment is alone in its cell on a clean face, where a film that grows is crowded and rough. Energies are electronic, with no zero-point energy unless they say so. The slab is Mo84, with its lowest 42 atoms held, in a cell of 1.20 nm² by 25 Å, with a dipole correction. Its k-mesh is 2×2 shifted for structures and 3×3 shifted for energies, which are extrapolated from a Gaussian smearing of 0.2 eV. Each energy had a search for lower electronic states. rev-vdW-DF2's also tested for a magnet, and the other methods have spin only where it found one. Wavenumbers are with the slab held still, so by the reduced mass the stretch of a bond to one of its atoms is too low, by up to about half where that atom is much the lighter. Reactants and products are each at their lowest found, and apart, from runs that aren't among those timed here. For a metal complex that any cycle doses, a whole silane, H2, O2, O3 and N2O, that is only among the forms in which it lands from the gas. Free molecules and solids were relaxed in rev-vdW-DF2 too, in cells and meshes of their own, and each method has one cutoff for them and the slab. Atoms count as bonded within 1.22 times the sum of their covalent radii plus 0.1 Å, and hollows of different stacking aren't told apart.", "search": "The learned potential PET-MAD began 18 scans and 40 guesses with the bonds half made, and refined the lowest, which it also tried at 24 other places. Another learned potential climbed from 32 copies of the lowest tops. DFT tried 2 of the lowest paths, and a lower one may exist. Moves between sites and conformers are taken to be faster than the step. One calculator jumped between all these structures, which is the likely cause of any warning on its trajectory's energy.", "known_errors": ["Against 15 barriers of small molecules on Ru, Rh, Ir and NiAl, derived from measurements (three are those of functionals that match molecular beams, one of them RPBE), the mean absolute error was 0.41 eV (46% of the mean size) in rev-vdW-DF2, 0.50 (55%) in r²SCAN+rVV10, 0.35 (39%) in optB88-vdW and 0.16 (18%) in RPBE. On average rev-vdW-DF2 put the 7 from the gas 0.56 eV (77%) too low, the 5 splittings on the surface 0.29 eV (31%) too low and the 3 recombinations 0.28 eV (22%) too high. In rev-vdW-DF2, 29 differences between them of over 0.2 eV (0.87 on average) were 58% off, and 86% had the right sign. So rev-vdW-DF2 missed our pass mark (0.2 eV and 25%, with differences under 50% off and 85% right in sign). RPBE met it. Trends between faces are barely tested. No measured case had a halogen, a precursor or a large ligand, or was on Mo or a silicide.", "In all 26 whole reactions that were checked against tabulated enthalpies (of metal halides, carbonyls and RuO₄), all four methods put the way from the gaseous precursor to the film too far uphill, by a mean 1.6 to 1.9 eV a molecule (47% to 57% of the mean size). Their spread doesn't show this error, and how it's shared among the steps is unknown.", "A random 162 steps were searched again on PET-MAD alone, about three times as hard and from another seed. In rev-vdW-DF2 its top was over 0.1 eV lower (about 14% of a typical barrier) in 24, and that much higher in 11. Only 10 of the lower ones were converged saddles that lead to the products, and those were at most 0.5 eV lower.", "As a test of the program alone, VASP made r²SCAN+rVV10 single points on the same structures for 1099 steps of smaller fragments without spin. Its barriers differed from our DFT code's by a mean 0.004 eV (0.6% of their mean size), and by at most 0.03."], "outcome": "The top is a saddle that was converged on DFT's forces, with a negative curvature along its mode. DFT relaxations from its two sides gave the structures before and after it. Those could stop at 0.05 eV/Å, so either may be a shelf and no true minimum. The saddle's mode hardly changes the reacting Mo–Cl distance, so it's mainly another motion, such as a turn, a slide or an approach to the slab.", "top_above_the_reactants_eV": {"rev-vdW-DF2": 0.07, "r²SCAN+rVV10": 0.06, "optB88-vdW": 0.1, "RPBE": 0.11, "range": "0.05 eV, of values near zero (0.04 eV without RPBE)"}, "top_above_the_free_molecule_eV": {"rev-vdW-DF2": -5.59, "r²SCAN+rVV10": -5.77, "optB88-vdW": -5.56, "RPBE": -3.69, "range": "2.08 eV, 40% of their mean size (0.21 eV without RPBE)", "signs": "agree"}, "reaction_energy_eV": {"rev-vdW-DF2": -2.11, "r²SCAN+rVV10": -2.27, "optB88-vdW": -2.0, "RPBE": -2.28, "range": "0.28 eV, 13% of their mean size (0.27 eV without RPBE)", "signs": "agree"}, "rates": {"about": "By transition-state theory, at kT/h over the highest in free energy of the top and the two sides, with no tunnelling, diffusion or count of equivalent paths. Where two fragments meet, a constant is per site, and is to be multiplied by both coverages. The adsorbate's atoms vibrate harmonically on a rigid slab, with imaginary modes and those under 50 cm⁻¹ raised to that, which understates the entropy of what is loosely bound.", "°C": [200, 300, 400], "forward": {"rev-vdW-DF2_zero_point_change_to_the_top_eV": -0.01, "rev-vdW-DF2_prefactor_over_the_top_at_300_°C_per_s": "1.6e+12", "log10_rate_constant_per_s": {"rev-vdW-DF2": [11.5, 11.6, 11.7], "r²SCAN+rVV10": [11.6, 11.7, 11.8], "optB88-vdW": [11.2, 11.4, 11.5], "RPBE": [11.1, 11.3, 11.5], "range": [0.5, 0.4, 0.3], "range_without_RPBE": [0.4, 0.3, 0.3]}}, "backward": {"rev-vdW-DF2_zero_point_change_to_the_top_eV": 0.0, "rev-vdW-DF2_prefactor_over_the_top_at_300_°C_per_s": "7.5e+11", "log10_rate_constant_per_s": {"rev-vdW-DF2": [-11.4, -7.3, -4.5], "r²SCAN+rVV10": [-13.0, -8.6, -5.6], "optB88-vdW": [-10.5, -6.6, -3.9], "RPBE": [-13.6, -9.1, -6.0], "range": [3.1, 2.5, 2.1], "range_without_RPBE": [2.5, 2.0, 1.7]}}, "from_the_gas": {"about": "Of an ideal gas that is trapped at every collision, and then either leaves or takes this step, on 15 sites a nm².", "collisions_per_site_and_s_at_10_Pa": [5200.0, 4800.0, 4400.0], "log10_chance_per_collision": {"rev-vdW-DF2": [0.0, 0.0, 0.0], "r²SCAN+rVV10": [0.0, 0.0, 0.0], "optB88-vdW": [0.0, 0.0, 0.0], "RPBE": [0.0, 0.0, 0.0], "range": [0.0, 0.0, 0.0], "range_without_RPBE": [0.0, 0.0, 0.0]}}}, "in_rev-vdW-DF2": {"apart": {"MoCl4*": "Mo to 4 Mo; Cl to 1 Mo (×3); Cl to 3 Mo", "MoCl3*": "Mo to 7 Mo; Cl to 1 Mo (×3)", "Cl*": "Cl to 3 Mo"}, "along_the_path": {"before": {"eV_against_the_top_on_the_structures_mesh": -0.09, "parting_Mo1–Cl3_Å": 2.68, "bonded": "Mo to 4 Mo; Cl to 1 Mo (×3); Cl to 3 Mo"}, "top": {"eV_against_the_top_on_the_structures_mesh": 0.0, "parting_Mo1–Cl3_Å": 2.63, "bonded": "Mo to 4 Mo; Cl to 1 Mo (×3); Cl to 3 Mo"}, "after": {"eV_against_the_top_on_the_structures_mesh": -1.97, "parting_Mo1–Cl3_Å": 3.51, "bonded": "Mo to 7 Mo; Cl to 1 Mo (×2); Cl to 3 Mo; Cl to 2 Mo"}}, "at_the_top": {"bonds_to_the_slab_Å": {"Mo1–Mo(s)": [2.48, 2.64, 2.88, 3.39], "Cl2–Mo(s)": [2.43], "Cl3–Mo(s)": [2.58, 2.67, 2.97], "Cl4–Mo(s)": [2.44], "Cl5–Mo(s)": [2.49]}, "own_bonds_Å": {"Mo1–Cl2": 2.47, "Mo1–Cl3": 2.63, "Mo1–Cl4": 2.47, "Mo1–Cl5": 2.48}, "bader_charge_e": -1.53, "bader_charges_e": {"Mo1": 0.81, "Cl2": -0.58, "Cl3": -0.61, "Cl4": -0.56, "Cl5": -0.58}, "work_function_eV": {"clean": 4.27, "with_it": 4.66}, "d_band_centre_of_the_bonded_atoms_when_clean_eV": -0.15, "largest_move_of_a_slab_atom_Å": 0.21, "wavenumbers_cm-1": "32i 51 63 102 127 135 149 157 176 198 203 205 240 263 295", "structure_Å": "Mo1 0.00 0.00 1.53; Cl2 0.48 -2.24 2.47; Cl3 2.59 0.45 1.71; Cl4 -0.19 2.31 2.39; Cl5 -2.38 -0.11 2.21; Mo(s) 1.46 -0.42 -1.50; Mo(s) -1.05 0.05 -0.71; Mo(s) 0.71 2.13 0.13; Mo(s) -0.16 -2.52 0.14; Mo(s) 3.19 1.52 -0.66; Mo(s) 3.97 -0.97 0.05; Mo(s) -3.56 0.50 0.11"}}, "notes": ["Past the top further bonds part, to give MoCl2* + 2 Cl*, so the path doesn't end at the equation's products, and any backward rate follows only from detailed balance."], "doubts": ["Some of these results are doubtful; see the notes after them."], "notes_on_the_results": {"doubts": ["On PET-MAD the molecule broke as it landed in 102 of 112 tries, so it probably also has a faster way to split than this one."]}, "run_times": ["a search for a fragment's poses with the learned potential PET-MAD (89 atoms): 819 s on 16 vCPUs (Intel Xeon).", "a search for a step's saddles with the learned potential PET-MAD (89 atoms): 896 s on 16 vCPUs (Intel Xeon).", "rev-vdW-DF2 search for a saddle and its ends in our DFT code, with the learned potential PET-MAD choosing the steps (89 atoms): 738 s on 16 vCPUs (AMD EPYC).", "rev-vdW-DF2 relaxation of a slab in our DFT code (84 atoms): 71 s on 16 vCPUs (Intel Xeon).", "rev-vdW-DF2 single point on a slab in our DFT code, with a search for lower electronic states, 3 runs (84 to 89 atoms): 55 to 929 s each on 16 vCPUs (AMD EPYC, Intel Xeon).", "r²SCAN+rVV10 single point on a slab in our DFT code, with a search for lower electronic states, 2 runs (84 to 89 atoms): 183 to 391 s each on 16 vCPUs (AMD EPYC, Intel Xeon).", "optB88-vdW single point on a slab in our DFT code, with a search for lower electronic states, 2 runs (84 to 89 atoms): 79 to 81 s each on 16 vCPUs (AMD EPYC, Intel Xeon).", "RPBE single point on a slab in our DFT code, with a search for lower electronic states, 2 runs (84 to 89 atoms): 89 to 168 s each on 16 vCPUs (Intel Xeon).", "searches for saddles and their ends with a learned potential, and not DFT (89 atoms): 33 s on one shared H100.", "rev-vdW-DF2 force constants of an adsorbate by finite differences in our DFT code (89 atoms): 784 s on 16 vCPUs (Intel Xeon)."]}